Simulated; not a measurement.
{"formula": "V3Cr3C", "space_group": "Fd-3m", "property": "electron–phonon coupling and superconductivity", "method": {"name": "An attempt at harmonic phonons and their coupling to the electrons by linear response in r²SCAN, without spin–orbit coupling, and then at the isotropic Eliashberg equations, with an assumed μ* of 0.13, the conventional value (arXiv:cond-mat/9604124), which we take at the phonons' root mean square energy", "program": "dft"}, "notes": ["The DFT code relaxed the crystal again in r²SCAN, where its volume is the same. Linear response gave its harmonic phonons and their coupling to the electrons, on a mesh that stands for a supercell 15 Å wide. The electrons' smearing of 0.4 eV, with which the phonons were calculated, can hide a weak charge-density wave. For the sums over the Fermi surface, the phonons and their coupling were interpolated onto a much denser mesh.", "The remaining notes are on the crystal's structure and ground state.", "r²SCAN puts the magnetic metals Cr, Fe and Co too low in energy beside many of their compounds, so one that has been made can seem unstable, most of all where that element is among its competing phases."], "caution": "Some of these results are doubtful; see the notes after them.", "structure": {"origin_choice": 2, "cell": {"a": 10.861}, "sites": [["V", "48f", 0.4363, 0.125, 0.125], ["Cr", "16c", 0, 0, 0], ["Cr", "32e", 0.2083, 0.2083, 0.2083], ["C", "16d", 0.5, 0.5, 0.5]], "relaxed_in": "r²SCAN", "starting_structure": "a calculated one from the Alexandria database"}, "values": {"electron_phonon_coupling_lambda": null, "superconducting_temperature_K": null}, "ground_state": {"method": "r²SCAN", "program": "dft", "energy_above_hull_meV_per_atom": 154, "magnetic_order": "none"}, "notes_on_the_results": {"notes": ["No value is given. It is a semimetal or a poor metal, with a plasma energy of 0.9 eV in r²SCAN, whose few carriers depend too much on the functional and the mesh.", "The run's numbers follow all the same. They may be far off.", "Coupling: λ = 0.04, with 0.09 states per eV per atom at r²SCAN's Fermi level. The density of states is averaged over much less than 0.1 eV, and a mean over that range differs from it. The phonons that couple have a logarithmic mean of 30.5 meV and a root mean square of 35.9 meV, so λ⟨ω²⟩ = 47 meV². That product goes inversely as the mass of the atoms that move, so it weighs light atoms most, and compares the strength of scattering only between crystals of like masses. The highest phonon is 82.0 meV.", "Phonons under 28.3 meV give half of λ. By wavevector, the 21% of the zone that couples most strongly gives half. The three lowest of the 84 branches give 2%. By the atoms that move, V gives 0.02, Cr gives 0.01 and C gives 0.00.", "Transition: the isotropic Eliashberg equations give none down to 0.1 K with an assumed repulsion of μ* = 0.13, or even 0.10.", "The coupling makes the electrons 1 + λ = 1.04 times as heavy, and with that their heat capacity over the temperature is γ = 1.48 mJ/(mol K²) per formula unit. The bands alone give a plasma energy of E = 0.9 eV and a Fermi speed of v = 0.21 × 10⁶ m/s, in the mean over directions. With no isotropic transition, no gap, penetration depth or coherence length is given.", "With an eighth of the points on the mesh for the Fermi surface, λ comes out 5% lower. The density of states on the mesh for the Fermi surface is 40% below the converged one, so λ is probably about as much too low. The figure that is given for the states at the Fermi level is the converged one, and not the mesh's. The phonons' own mesh wasn't refined."], "on_the_method": {"known_error": "In our tests on 39 superconductors it gave 0.3 to 5.5 times the measured transition temperature, and typically 1.3 times, on 20 its λ was typically 1.5 times the value inferred from experiment, and a few metals that hardly superconduct, or don't, got transitions of up to 12 K. Those runs had passed the checks that this one failed."}}, "run_times": {"this_property": ["r²SCAN single point (28 atoms, 3×3×3 k-mesh): 13 s on 4 vCPUs (Intel Xeon).", "r²SCAN single point (28 atoms, 7×7×7 k-mesh): 6 s on 16 vCPUs (AMD EPYC).", "r²SCAN relaxation (28 atoms, 5×5×5 k-mesh, 3 steps): 19 s on 16 vCPUs (Intel Xeon).", "r²SCAN DFPT electron–phonon coupling with its ground state, Boltzmann resistivity and Eliashberg equations (28 atoms, 4×4×4 k-mesh, 2×2×2 q-mesh, 12×12×12 fine k- and q-mesh): 47 min on 60 vCPUs (Intel Xeon).", "Together these used 47 vCPU-hours."]}}